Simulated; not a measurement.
{"formula": "Hf5AlSn2", "space_group": "I4/mcm", "property": "electric field gradients and quadrupole couplings", "method": {"name": "r²SCAN", "program": "dft", "known_error": "In our tests on 74 crystals, 83 quadrupole couplings of various elements lay typically 10% from the measured ones, and within 25% four times in five, though small ones can be far off."}, "notes": ["The gradients are for atoms at rest. Vzz is the tensor's principal value of largest size. A coupling is the size of eQVzz/h, for the isotope's tabulated quadrupole moment Q (Stone, IAEA, INDC(NDS)-0833, 2021). A site's number counts its element's sites in the structure's order.", "Spin–orbit coupling is left out, which can move the gradients at and beside Hf and Sn. In our tests it moved some heavy elements' by next to nothing, and Bi's in Bi₂Se₃ by over half."], "caution": "Some of these results are doubtful; see the notes after them.", "structure": {"cell": {"a": 11.034, "c": 5.516}, "sites": [["Hf", "4b", 0, 0.5, 0.25], ["Hf", "16k", 0.0759, 0.2158, 0], ["Al", "4a", 0, 0, 0.25], ["Sn", "8h", 0.1647, 0.6647, 0]], "relaxed_in": "r²SCAN", "starting_structure": "a calculated one from the Materials Cloud three-dimensional crystals database, as copied in the data set Massive Atomic Diversity"}, "values": {"sites": {"Hf1": {"Vzz_1e21_V_per_m2": 11.6, "asymmetry": 0.0, "isotope": "177Hf", "quadrupole_coupling_size_MHz": 949, "highest_NQR_line_MHz": 203}, "Hf2": {"Vzz_1e21_V_per_m2": -5.82, "asymmetry": 0.34, "isotope": "177Hf", "quadrupole_coupling_size_MHz": 474, "highest_NQR_line_MHz": 100}, "Al": {"Vzz_1e21_V_per_m2": 1.37, "asymmetry": 0.0, "Vzz_axis": "along c (towards a neighbouring Al)", "isotope": "27Al", "quadrupole_coupling_size_MHz": 4.86, "highest_NQR_line_MHz": 1.46}, "Sn": {"Vzz_1e21_V_per_m2": 12.2, "asymmetry": 0.92}}}, "ground_state": {"method": "r²SCAN", "program": "dft", "energy_above_hull_meV_per_atom": 0, "magnetic_order": "none"}, "notes_on_the_results": {"notes": ["By Löwdin's projections, Al's p orbital along the axis of Vzz holds 0.73 electrons, and the two across it 0.93 each on average. These counts move charge from anions to cations, so they compare only between sites with like neighbours, and to about 0.03 electron. In our tests an imbalance of under 0.2 electron followed the gradient poorly.", "At Hf1, Hf2 and Sn, a coarser mesh of k-points may change the gradient by up to a quarter, or by 0.04 × 10²¹ V/m² where it is small.", "Where the asymmetry is near 1, Vzz's sign and axis say little."]}, "run_times": {"this_property": ["r²SCAN single point with electric field gradients, 2 runs (16 atoms): 16 s (320 k-points) and 23 s (648 k-points) on 16 vCPUs (AMD EPYC).", "r²SCAN single point (16 atoms, 320 k-points): 23 s on 16 vCPUs (AMD EPYC).", "Together these used 17 vCPU-minutes."]}}